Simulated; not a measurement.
{"material": "RuO₂ on Cd₂SeTe(110)", "family": "semiconductors under one contact", "design": {"semiconductor": "Cd2SeTe", "face": "(110)", "contact": "RuO2"}, "name": "RuO₂ on Cd₂SeTe(110)", "semiconductor": "Cd2SeTe", "semiconductor_face": "(110)", "contact": "RuO2", "contact_structure": "rutile type", "contact_space_group": "P4_2/mnm", "spin": "none, so any magnetic order is left out", "terminating_element": null, "segregated_element": null, "method": "Periodic cells of alternating semiconductor and contact, each with two interfaces and its own orientation of the contact, which takes the strain. The learned potential PET-MAD chose each cell's endings and arrangement. Our DFT code then relaxed all but the semiconductor's middle in r²SCAN (PAW, 480 eV). A barrier joins r²SCAN's Fermi level to the bulk's HSE06 band edges through the electrostatic potential in that middle, with spin–orbit coupling in the valence edge. It and the interface energy are means of the cell's two interfaces. The interface energy is against the bulk semiconductor and the strained contact, whose strain energy is the learned potential's, at the chemical potentials given, which are in the middle of any range that is left free, and against the pure element for any added atoms. That with no reservoir has each cell at the potentials that favour it least, of those that the two crystals allow with the difference between the two mixed elements held as given. A relaxation has settled once its forces are under 0.12 eV/Å and the next step promises under 0.03 eV, or once they are under 0.35 eV/Å and two steps have gained under 0.03 eV.", "check_against_measurements": {"summary": "The calculated electron barriers were compared with 84 published values, for cleanly laid metals and a few silicides on 16 semiconductors, and their difference between two semiconductors under one contact was 0.42 eV off (root mean square), or 0.38 eV without two partly finished cases. Diamond, SiC, GaN and ZnO were then set aside, as their barriers had been 0.6 to 1.2 eV off in separate checks of changing the contact, and on the other eleven it was 0.30 eV off, against 0.58 eV for predicting none, with barriers that were 0.16 eV too low on average, and nearly 0.4 eV on ZnS, ZnTe and CdTe. The difference between two contacts on one III–V crystal was worse than predicting none, and so was that between two nitrides or other such compounds on Si or Ge. On Ge, counting a later comparison, six of the seven contacts that were calculated under 0.35 eV measure 0.49 to 0.60. The ordered alloys, InAs, GaSb, AlSb, AlP, BP, BAs, BeTe, CdSe, the polar faces of CdS, compound contacts on any of these but Si and Ge, hole barriers, interface energies and the effect of changing the face are unchecked.", "properties": {"electron barrier": {"bar": "missed, with an error in a change of 0.42 eV, against a bar of 0.40 and 1.50 for predicting no change, once two partly finished cases are counted", "least_change_taken_as_resolved": "0.45 eV"}}, "failed": {"a barrier's change between two contacts on one III–V crystal": "an error in a change of 0.22 eV, against a bar of 0.40 and 0.17 for predicting no change", "a barrier's change between two nitrides or other such compounds on Si or Ge": "an error in a change of 0.36 eV, against a bar of 0.40 and 0.26 for predicting no change"}}, "notes": ["every interface is clean and at 0 K; the search lets the outer 3 to 4 Å of each crystal mix, which for a reactive metal can take up most or all of the contact, as that may be only 11 Å thick", "the search is short and can miss the lowest arrangement, and the barriers have no image lowering or band bending", "the k-mesh is shifted to leave out the zone's centre, so states at a band's very edge aren't sampled; a negative barrier means that the Fermi level lies in the band, and its size is rough", "VASP supplied the band edges' small steps from the k-mesh to the true extrema, and the spin–orbit shift", "the two mixed elements' chemical potentials differ as the energies of formation of CdSe and CdTe do, or as nearly as the contact allows", "Cd₂SeTe is an ordered crystal, which stands for the alloy with equal parts", "a parent compound's calculated gap is 0.2 to 0.4 eV too narrow, so this crystal's is probably narrower than the real alloy's"], "caution": "Some of these results are doubtful; see the notes after them.", "electron_barrier_eV": -0.01, "hole_barrier_eV": 1.1, "hse06_band_gap_eV": 1.1, "interface_energy_J_per_m2": 0.16, "interface_energy_with_no_reservoir_J_per_m2": 1.45, "values_are": "means over the cells", "cells_without_a_result": 0, "barrier_standard_error_eV": 0.15, "barrier_standard_error_is": "from the difference between a cell's two interfaces", "chemical_potentials_against_the_elements_eV": {"Cd": -0.55, "Se": -0.95, "Te": -0.55, "Ru": -1.77, "O": -0.89}, "cells": [{"contact_face": "(100)", "contact_strains_percent": [1.8, 0.5], "area_angstrom2": 56.9, "formula": "Cd26O59Ru24Se12Te14", "electron_barrier_eV": -0.25, "hole_barrier_eV": 1.34, "interface_energy_J_per_m2": 0.05, "rough_electron_barriers_at_the_semiconductors_upper_and_lower_faces_from_the_field_in_its_middle_eV": [0.14, -0.64], "k_mesh": [4, 4, 1], "largest_force_eV_per_angstrom": 0.085, "relaxation_settled": true, "thickest_mixed_layer_angstrom": 1.3, "contact_atoms": 83, "contact_atoms_over_3.6_angstrom_from_the_semiconductors": 51, "structure_from_the_learned_potential": {"lattice_angstrom": [[4.501, 6.324, 0.0], [-4.501, 6.324, 0.0], [-2.399, -1.606, 43.59]], "species": ["O", "O", "O", "O", "O", "O", "O", "O", "Ru", "Ru", "Ru", "Ru", "O", "O", "O", "O", "O", "O", "O", "O", "Cd", "Cd", "Te", "Te", "O", "Se", "Se", "Cd", "Cd", "Cd", "Te", "Te", "Cd", "Se", "Cd", "Se", "Cd", "Cd", "Te", "Cd", "Te", "Se", "Cd", "Se", "Cd", "Cd", "Te", "Cd", "Te", "Se", "Cd", "Se", "Cd", "Cd", "Te", "Cd", "Te", "Se", "Cd", "Se", "Cd", "Te", "Te", "Cd", "Cd", "Cd", "Cd", "Se", "Se", "O", "O", "Te", "Te", "Cd", "Cd", "O", "O", "O", "O", "O", "O", "O", "O", "Ru", "Ru", "Ru", "Ru", "O", "O", "O", "O", "O", "O", "O", "O", "Ru", "Ru", "Ru", "Ru", "O", "O", "O", "O", "O", "O", "O", "O", "Ru", "Ru", "Ru", "Ru", "O", "O", "O", "O", "O", "O", "O", "O", "Ru", "Ru", "Ru", "Ru", "O", "O", "O", "O", "O", "O", "O", "O", "Ru", "Ru", "Ru", "Ru"], "cartesian_positions_angstrom": [[4.351, 6.504, -17.592], [-0.164, 9.645, -17.587], [-0.146, 3.334, -17.583], [-0.159, 6.514, -17.573], [-2.417, 4.932, -17.021], [2.089, 4.9, -17.023], [2.098, 8.086, -17.016], [-2.417, 8.08, -16.973], [1.168, 9.674, -16.234], [1.189, 6.486, -16.234], [-3.343, 6.483, -16.213], [1.165, 3.351, -16.202], [0.299, 11.23, -15.443], [0.339, 4.933, -15.415], [0.251, 1.751, -15.163], [0.438, 8.069, -15.163], [2.4, 6.546, -14.525], [-2.19, 3.315, -14.523], [-2.332, 6.613, -14.353], [2.162, 3.218, -14.312], [-0.988, 5.002, -13.782], [-0.947, 11.167, -13.74], [1.766, 8.068, -13.563], [-3.268, 8.066, -13.488], [-0.932, 1.906, -12.649], [0.309, 10.966, -11.39], [0.232, 5.096, -11.361], [-1.494, 3.183, -10.908], [2.447, 3.706, -10.799], [-0.019, 12.427, -9.12], [-2.353, 7.943, -9.032], [2.289, 7.856, -8.878], [-0.076, 6.345, -8.948], [0.015, 11.069, -6.805], [2.261, 3.285, -6.697], [0.012, 4.778, -6.795], [-2.224, 3.32, -6.662], [0.0, 12.537, -4.5], [-2.25, 7.905, -4.5], [0.0, 6.213, -4.5], [2.25, 7.905, -4.5], [0.0, 11.068, -2.25], [2.25, 3.273, -2.25], [0.0, 4.744, -2.25], [-2.25, 3.273, -2.25], [0.0, 12.537, 0.0], [-2.25, 7.905, 0.0], [0.0, 6.213, 0.0], [2.25, 7.905, 0.0], [0.0, 11.068, 2.25], [2.25, 3.273, 2.25], [0.0, 4.744, 2.25], [-2.25, 3.273, 2.25], [0.0, 12.537, 4.5], [-2.25, 7.905, 4.5], [0.0, 6.213, 4.5], [2.25, 7.905, 4.5], [0.008, 11.105, 6.801], [2.264, 3.33, 6.688], [0.008, 4.781, 6.802], [-2.236, 3.329, 6.688], [-2.294, 7.865, 8.866], [2.207, 7.865, 8.866], [-0.06, 6.204, 9.149], [-0.06, 12.529, 9.148], [-1.843, 9.618, 10.936], [-1.843, 3.294, 10.936], [0.272, 4.804, 11.452], [0.273, 11.128, 11.452], [-1.519, 8.113, 12.481], [2.982, 8.112, 12.48], [1.446, 8.027, 13.578], [-3.056, 8.027, 13.578], [3.4, 4.891, 13.807], [-1.101, 4.891, 13.807], [2.102, 9.557, 14.595], [2.103, 3.233, 14.594], [2.16, 6.555, 14.607], [-2.342, 6.554, 14.608], [0.218, 1.723, 15.445], [0.219, 8.047, 15.445], [0.154, 4.893, 15.554], [0.153, 11.217, 15.554], [1.014, 9.641, 16.331], [1.014, 3.316, 16.33], [1.017, 6.466, 16.339], [-3.484, 6.466, 16.34], [1.951, 8.057, 17.136], [-2.55, 8.057, 17.136], [1.962, 4.89, 17.135], [-2.539, 4.891, 17.135], [-0.297, 9.629, 17.721], [4.204, 6.479, 17.72], [-0.297, 6.478, 17.719], [-0.297, 3.304, 17.721], [3.314, 4.891, 18.534], [-1.192, 1.73, 18.541], [-1.186, 4.891, 18.534], [-1.192, 8.054, 18.541], [2.438, 6.472, 19.381], [-2.062, 3.312, 19.382], [-2.062, 6.472, 19.382], [-2.062, 9.636, 19.382], [0.19, 11.216, 19.911], [0.191, 1.73, 19.914], [0.19, 4.892, 19.912], [0.19, 8.053, 19.914], [-3.441, 6.473, 20.752], [1.058, 3.311, 20.752], [1.058, 6.473, 20.752], [1.058, 9.635, 20.752], [1.926, 4.892, 21.602], [1.926, 8.055, 21.601], [-2.576, 4.892, 21.604], [-2.574, 8.055, 21.603], [4.179, 6.472, 22.117], [-0.324, 3.313, 22.118], [-0.322, 6.473, 22.12], [-0.322, 9.633, 22.118], [3.31, 4.89, 22.964], [-1.191, 1.73, 22.963], [-1.192, 4.893, 22.968], [-1.191, 8.052, 22.969], [2.447, 6.474, 23.802], [-2.056, 3.313, 23.812], [-2.062, 6.473, 23.811], [-2.058, 9.634, 23.808], [0.183, 11.215, 24.34], [0.182, 1.727, 24.337], [0.188, 4.894, 24.338], [0.191, 8.056, 24.339], [-3.454, 6.473, 25.183], [1.062, 3.306, 25.178], [1.067, 6.476, 25.176], [1.066, 9.641, 25.185]]}, "structure_relaxed_in_r2scan": {"lattice_angstrom": [[4.501, 6.324, 0.0], [-4.501, 6.324, 0.0], [-2.399, -1.613, 43.593]], "species": ["O", "O", "O", "O", "O", "O", "O", "O", "Ru", "Ru", "Ru", "Ru", "O", "O", "O", "O", "O", "O", "O", "O", "Cd", "Cd", "Te", "Te", "O", "Se", "Se", "Cd", "Cd", "Cd", "Te", "Te", "Cd", "Se", "Cd", "Se", "Cd", "Cd", "Te", "Cd", "Te", "Se", "Cd", "Se", "Cd", "Cd", "Te", "Cd", "Te", "Se", "Cd", "Se", "Cd", "Cd", "Te", "Cd", "Te", "Se", "Cd", "Se", "Cd", "Te", "Te", "Cd", "Cd", "Cd", "Cd", "Se", "Se", "O", "O", "Te", "Te", "Cd", "Cd", "O", "O", "O", "O", "O", "O", "O", "O", "Ru", "Ru", "Ru", "Ru", "O", "O", "O", "O", "O", "O", "O", "O", "Ru", "Ru", "Ru", "Ru", "O", "O", "O", "O", "O", "O", "O", "O", "Ru", "Ru", "Ru", "Ru", "O", "O", "O", "O", "O", "O", "O", "O", "Ru", "Ru", "Ru", "Ru", "O", "O", "O", "O", "O", "O", "O", "O", "Ru", "Ru", "Ru", "Ru"], "cartesian_positions_angstrom": [[4.346, 6.497, -17.59], [-0.164, 9.662, -17.588], [-0.152, 3.35, -17.582], [-0.161, 6.51, -17.579], [-2.419, 4.934, -17.054], [2.086, 4.915, -17.057], [2.095, 8.089, -17.047], [-2.418, 8.09, -17.006], [1.178, 9.677, -16.263], [1.189, 6.497, -16.263], [-3.336, 6.487, -16.244], [1.171, 3.368, -16.236], [0.342, 11.232, -15.422], [0.364, 4.95, -15.406], [0.25, 1.763, -15.178], [0.42, 8.079, -15.188], [2.407, 6.566, -14.552], [-2.163, 3.3, -14.558], [-2.303, 6.638, -14.37], [2.174, 3.234, -14.314], [-1.001, 4.996, -13.807], [-0.954, 11.2, -13.766], [1.75, 8.075, -13.604], [-3.249, 8.077, -13.54], [-1.011, 1.896, -12.627], [0.318, 10.955, -11.353], [0.182, 5.036, -11.327], [-1.676, 3.204, -10.955], [2.418, 3.64, -10.912], [0.018, 12.415, -9.112], [-2.314, 7.935, -9.026], [2.318, 7.837, -8.859], [-0.041, 6.315, -8.965], [0.026, 11.065, -6.774], [2.269, 3.281, -6.728], [0.023, 4.776, -6.77], [-2.214, 3.316, -6.685], [0.0, 12.537, -4.5], [-2.25, 7.905, -4.5], [0.0, 6.213, -4.5], [2.25, 7.905, -4.5], [0.0, 11.068, -2.25], [2.25, 3.273, -2.25], [0.0, 4.744, -2.25], [-2.25, 3.273, -2.25], [0.0, 12.537, 0.0], [-2.25, 7.905, 0.0], [0.0, 6.213, 0.0], [2.25, 7.905, 0.0], [0.0, 11.068, 2.25], [2.25, 3.273, 2.25], [0.0, 4.744, 2.25], [-2.25, 3.273, 2.25], [0.0, 12.537, 4.5], [-2.25, 7.905, 4.5], [0.0, 6.213, 4.5], [2.25, 7.905, 4.5], [0.002, 11.114, 6.786], [2.256, 3.345, 6.693], [0.002, 4.79, 6.786], [-2.245, 3.345, 6.693], [-2.299, 7.859, 8.843], [2.202, 7.859, 8.843], [-0.064, 6.203, 9.164], [-0.064, 12.528, 9.164], [-1.906, 9.6, 10.948], [-1.906, 3.276, 10.948], [0.232, 4.786, 11.41], [0.232, 11.11, 11.41], [-1.507, 8.118, 12.486], [2.995, 8.118, 12.486], [1.484, 8.033, 13.617], [-3.017, 8.032, 13.617], [3.389, 4.897, 13.832], [-1.112, 4.897, 13.832], [2.137, 9.554, 14.615], [2.137, 3.23, 14.616], [2.194, 6.565, 14.631], [-2.307, 6.565, 14.631], [0.23, 1.726, 15.469], [0.23, 8.05, 15.468], [0.195, 4.895, 15.525], [0.195, 11.219, 15.526], [1.022, 9.641, 16.36], [1.022, 3.316, 16.36], [1.021, 6.467, 16.368], [-3.48, 6.467, 16.368], [1.946, 8.056, 17.148], [-2.554, 8.056, 17.148], [1.968, 4.89, 17.153], [-2.532, 4.89, 17.153], [-0.298, 9.639, 17.719], [4.2, 6.47, 17.719], [-0.3, 6.47, 17.719], [-0.298, 3.315, 17.719], [3.316, 4.892, 18.537], [-1.19, 1.731, 18.532], [-1.184, 4.892, 18.537], [-1.19, 8.055, 18.532], [2.439, 6.475, 19.394], [-2.061, 3.31, 19.392], [-2.061, 6.475, 19.393], [-2.061, 9.634, 19.392], [0.193, 11.216, 19.904], [0.191, 1.731, 19.903], [0.192, 4.891, 19.905], [0.19, 8.055, 19.903], [-3.442, 6.474, 20.756], [1.056, 3.31, 20.758], [1.057, 6.474, 20.756], [1.056, 9.634, 20.757], [1.926, 4.891, 21.608], [1.927, 8.055, 21.606], [-2.574, 4.891, 21.609], [-2.573, 8.055, 21.609], [4.178, 6.473, 22.106], [-0.323, 3.314, 22.11], [-0.323, 6.473, 22.109], [-0.322, 9.634, 22.109], [3.307, 4.893, 22.955], [-1.195, 1.729, 22.952], [-1.196, 4.896, 22.958], [-1.194, 8.051, 22.958], [2.449, 6.473, 23.813], [-2.056, 3.311, 23.818], [-2.064, 6.473, 23.817], [-2.056, 9.635, 23.815], [0.188, 11.218, 24.326], [0.187, 1.725, 24.322], [0.195, 4.9, 24.323], [0.197, 8.052, 24.324], [-3.451, 6.473, 25.19], [1.068, 3.306, 25.171], [1.072, 6.475, 25.185], [1.071, 9.641, 25.178]]}}, {"contact_face": "(110)", "contact_strains_percent": [-0.2, -3.4], "area_angstrom2": 56.9, "formula": "Cd26O56Ru24Se12Te12", "electron_barrier_eV": 0.09, "hole_barrier_eV": 1.01, "interface_energy_J_per_m2": 0.08, "rough_electron_barriers_at_the_semiconductors_upper_and_lower_faces_from_the_field_in_its_middle_eV": [0.29, -0.12], "k_mesh": [4, 4, 1], "largest_force_eV_per_angstrom": 0.17, "relaxation_settled": true, "thickest_mixed_layer_angstrom": 1.8, "contact_atoms": 80, "contact_atoms_over_3.6_angstrom_from_the_semiconductors": 42, "structure_from_the_learned_potential": {"lattice_angstrom": [[0.0, 6.324, 0.0], [-9.002, 0.0, 0.0], [3.019, -0.84, 41.106]], "species": ["O", "O", "O", "Ru", "Ru", "Ru", "Ru", "Ru", "Ru", "O", "O", "O", "O", "O", "O", "O", "O", "O", "O", "O", "O", "Te", "Cd", "Te", "Cd", "O", "O", "Se", "Cd", "Se", "Cd", "Cd", "Te", "Te", "Cd", "Se", "Cd", "Se", "Cd", "Cd", "Te", "Cd", "Te", "Se", "Cd", "Se", "Cd", "Cd", "Te", "Cd", "Te", "Se", "Cd", "Se", "Cd", "Cd", "Te", "Cd", "Te", "Se", "Cd", "Se", "Cd", "Cd", "Cd", "Te", "Te", "Se", "O", "Se", "Cd", "Cd", "Cd", "Cd", "O", "O", "O", "O", "O", "O", "O", "Ru", "O", "Ru", "Ru", "O", "Ru", "O", "Ru", "Ru", "O", "O", "O", "O", "O", "O", "O", "O", "O", "O", "Ru", "Ru", "Ru", "Ru", "Ru", "Ru", "O", "O", "O", "O", "O", "O", "O", "O", "O", "O", "O", "O", "Ru", "Ru", "Ru", "Ru", "Ru", "Ru", "O", "O", "O", "O", "O", "O"], "cartesian_positions_angstrom": [[-7.777, 6.304, -17.887], [-1.736, 6.269, -17.845], [-4.793, 6.274, -17.827], [-0.261, -0.005, -16.605], [-1.763, 3.115, -16.631], [-3.25, 6.215, -16.597], [-4.794, 3.145, -16.624], [-6.299, -0.009, -16.601], [-7.765, 3.142, -16.623], [-3.266, 4.333, -16.604], [-0.253, 1.897, -16.609], [-6.285, 1.897, -16.592], [-6.29, 4.399, -16.542], [-0.259, 4.384, -16.529], [-3.276, 1.857, -16.546], [-4.784, 6.284, -15.309], [-1.708, 6.218, -15.22], [-7.829, 0.079, -14.992], [-4.662, 3.157, -14.545], [-7.82, 3.109, -14.527], [-1.85, 2.97, -14.518], [-3.345, 1.85, -14.032], [-0.639, 4.75, -13.922], [-8.045, 1.454, -13.62], [-5.02, 5.178, -13.53], [-6.338, 1.18, -12.913], [-3.443, 2.28, -12.192], [-8.907, 4.522, -11.421], [-5.539, 2.486, -11.298], [-4.63, 4.98, -11.01], [-2.292, 3.666, -10.894], [-0.026, 6.127, -9.259], [-6.861, 1.617, -9.018], [-2.231, 1.566, -8.97], [-4.584, 0.078, -8.632], [-4.474, 4.655, -6.678], [-6.803, 3.303, -6.732], [0.014, 4.826, -6.836], [-2.131, 3.252, -6.734], [-4.501, 6.213, -4.5], [-6.751, 1.58, -4.5], [0.0, 6.213, -4.5], [-2.25, 1.58, -4.5], [-4.501, 4.744, -2.25], [-6.751, 3.273, -2.25], [0.0, 4.744, -2.25], [-2.25, 3.273, -2.25], [-4.501, 6.213, 0.0], [-6.751, 1.58, 0.0], [0.0, 6.213, 0.0], [-2.25, 1.58, 0.0], [-4.501, 4.744, 2.25], [-6.751, 3.273, 2.25], [0.0, 4.744, 2.25], [-2.25, 3.273, 2.25], [-4.501, 6.213, 4.5], [-6.751, 1.58, 4.5], [0.0, 6.213, 4.5], [-2.25, 1.58, 4.5], [-4.557, 4.648, 6.675], [-6.752, 3.067, 6.894], [0.041, 4.618, 6.565], [-2.258, 3.31, 6.84], [-8.866, 0.0, 8.559], [-4.782, 6.074, 8.875], [-2.36, 1.321, 8.934], [-6.776, 1.661, 9.313], [-0.247, 4.426, 10.345], [-2.211, 1.571, 10.934], [-4.679, 4.698, 11.147], [-2.251, 3.705, 11.886], [-7.14, 3.86, 11.802], [-0.402, 0.446, 11.979], [-3.834, 0.6, 12.313], [-2.042, 5.671, 12.978], [-7.706, 5.719, 12.912], [-7.756, 2.343, 13.351], [-4.741, 2.192, 13.58], [-1.728, 2.34, 13.608], [-6.255, 4.262, 14.737], [-0.257, 4.31, 14.76], [-7.762, 5.53, 14.753], [-3.282, 4.261, 14.892], [-6.34, 2.316, 14.788], [-0.153, 2.378, 14.805], [-0.258, 0.434, 14.848], [-1.786, 5.532, 14.897], [-6.256, 0.401, 14.916], [-3.258, 2.346, 14.913], [-4.78, 5.482, 15.051], [-3.292, 0.425, 15.032], [-1.686, 2.377, 16.102], [-4.817, 2.366, 16.1], [-7.747, 2.381, 16.177], [-7.76, 5.455, 16.741], [-1.728, 5.466, 16.841], [-4.774, 5.456, 16.905], [-6.267, 3.563, 18.128], [-0.241, 3.565, 18.116], [-3.245, 3.551, 18.081], [-7.755, 2.326, 18.103], [-1.733, 2.323, 18.061], [-4.765, 2.325, 18.062], [-6.312, 5.483, 18.099], [-0.218, 5.482, 18.083], [-3.23, 5.482, 18.107], [-6.267, 1.081, 18.082], [-0.238, 1.077, 18.073], [-3.246, 1.089, 18.046], [-7.765, 5.496, 19.397], [-1.725, 5.494, 19.358], [-4.767, 5.491, 19.337], [-7.76, 2.295, 20.047], [-1.749, 2.296, 20.022], [-4.751, 2.298, 20.014], [-6.249, 0.388, 21.311], [-0.254, 0.382, 21.347], [-3.253, 0.384, 21.296], [-7.747, 5.471, 21.325], [-1.755, 5.471, 21.316], [-4.753, 5.471, 21.283], [-6.246, 2.307, 21.298], [-0.26, 2.306, 21.312], [-3.254, 2.307, 21.283], [-6.248, 4.227, 21.283], [-0.253, 4.231, 21.321], [-3.252, 4.23, 21.271], [-7.744, 2.312, 22.561], [-1.77, 2.306, 22.563], [-4.744, 2.328, 22.561]]}, "structure_relaxed_in_r2scan": {"lattice_angstrom": [[0.0, 6.324, 0.0], [-9.002, 0.0, 0.0], [3.016, -0.852, 41.094]], "species": ["O", "O", "O", "Ru", "Ru", "Ru", "Ru", "Ru", "Ru", "O", "O", "O", "O", "O", "O", "O", "O", "O", "O", "O", "O", "Te", "Cd", "Te", "Cd", "O", "O", "Se", "Cd", "Se", "Cd", "Cd", "Te", "Te", "Cd", "Se", "Cd", "Se", "Cd", "Cd", "Te", "Cd", "Te", "Se", "Cd", "Se", "Cd", "Cd", "Te", "Cd", "Te", "Se", "Cd", "Se", "Cd", "Cd", "Te", "Cd", "Te", "Se", "Cd", "Se", "Cd", "Cd", "Cd", "Te", "Te", "Se", "O", "Se", "Cd", "Cd", "Cd", "Cd", "O", "O", "O", "O", "O", "O", "O", "Ru", "O", "Ru", "Ru", "O", "Ru", "O", "Ru", "Ru", "O", "O", "O", "O", "O", "O", "O", "O", "O", "O", "Ru", "Ru", "Ru", "Ru", "Ru", "Ru", "O", "O", "O", "O", "O", "O", "O", "O", "O", "O", "O", "O", "Ru", "Ru", "Ru", "Ru", "Ru", "Ru", "O", "O", "O", "O", "O", "O"], "cartesian_positions_angstrom": [[-7.778, 6.304, -17.859], [-1.748, 6.27, -17.853], [-4.777, 6.275, -17.828], [-0.279, 0.002, -16.594], [-1.77, 3.119, -16.659], [-3.242, 6.224, -16.582], [-4.782, 3.145, -16.658], [-6.28, -0.008, -16.595], [-7.766, 3.136, -16.653], [-3.265, 4.35, -16.628], [-0.262, 1.892, -16.621], [-6.276, 1.894, -16.612], [-6.282, 4.394, -16.576], [-0.264, 4.387, -16.538], [-3.275, 1.848, -16.572], [-4.777, 6.27, -15.302], [-1.716, 6.224, -15.199], [-7.822, 0.078, -14.977], [-4.668, 3.18, -14.539], [-7.81, 3.102, -14.516], [-1.849, 2.982, -14.499], [-3.351, 1.888, -14.035], [-0.588, 4.74, -13.971], [-8.047, 1.452, -13.63], [-5.121, 5.189, -13.536], [-6.356, 1.156, -12.899], [-3.43, 2.258, -12.187], [-8.894, 4.552, -11.415], [-5.511, 2.442, -11.3], [-4.636, 4.948, -11.01], [-2.271, 3.668, -10.943], [-0.028, 6.133, -9.256], [-6.855, 1.616, -9.01], [-2.242, 1.567, -8.981], [-4.592, 0.042, -8.651], [-4.466, 4.651, -6.67], [-6.799, 3.314, -6.735], [0.014, 4.83, -6.831], [-2.128, 3.253, -6.744], [-4.501, 6.213, -4.5], [-6.751, 1.58, -4.5], [0.0, 6.213, -4.5], [-2.25, 1.58, -4.5], [-4.501, 4.744, -2.25], [-6.751, 3.273, -2.25], [0.0, 4.744, -2.25], [-2.25, 3.273, -2.25], [-4.501, 6.213, 0.0], [-6.751, 1.58, 0.0], [0.0, 6.213, 0.0], [-2.25, 1.58, 0.0], [-4.501, 4.744, 2.25], [-6.751, 3.273, 2.25], [0.0, 4.744, 2.25], [-2.25, 3.273, 2.25], [-4.501, 6.213, 4.5], [-6.751, 1.58, 4.5], [0.0, 6.213, 4.5], [-2.25, 1.58, 4.5], [-4.546, 4.654, 6.667], [-6.733, 3.077, 6.897], [0.059, 4.613, 6.551], [-2.244, 3.33, 6.847], [-8.871, -0.016, 8.574], [-4.795, 6.034, 8.908], [-2.368, 1.309, 8.951], [-6.772, 1.647, 9.29], [-0.222, 4.391, 10.326], [-2.196, 1.575, 10.918], [-4.663, 4.69, 11.187], [-2.216, 3.737, 11.914], [-7.128, 3.915, 11.834], [-0.361, 0.493, 12.027], [-3.794, 0.596, 12.355], [-2.0, 5.699, 12.982], [-7.711, 5.73, 12.95], [-7.779, 2.314, 13.286], [-4.783, 2.202, 13.576], [-1.707, 2.33, 13.604], [-6.283, 4.255, 14.734], [-0.252, 4.289, 14.764], [-7.77, 5.515, 14.809], [-3.289, 4.257, 14.878], [-6.387, 2.304, 14.752], [-0.123, 2.369, 14.788], [-0.249, 0.435, 14.877], [-1.782, 5.518, 14.921], [-6.277, 0.402, 14.92], [-3.263, 2.345, 14.872], [-4.792, 5.486, 15.048], [-3.294, 0.43, 15.016], [-1.689, 2.378, 16.066], [-4.834, 2.363, 16.048], [-7.753, 2.376, 16.19], [-7.759, 5.449, 16.755], [-1.734, 5.459, 16.841], [-4.765, 5.466, 16.902], [-6.257, 3.581, 18.108], [-0.247, 3.577, 18.109], [-3.251, 3.569, 18.049], [-7.75, 2.326, 18.091], [-1.742, 2.325, 18.016], [-4.764, 2.327, 18.011], [-6.29, 5.486, 18.111], [-0.234, 5.486, 18.102], [-3.233, 5.488, 18.116], [-6.259, 1.067, 18.057], [-0.246, 1.071, 18.062], [-3.251, 1.079, 18.006], [-7.757, 5.493, 19.398], [-1.738, 5.494, 19.381], [-4.758, 5.493, 19.362], [-7.755, 2.283, 20.003], [-1.759, 2.285, 19.984], [-4.745, 2.285, 19.98], [-6.25, 0.384, 21.314], [-0.25, 0.384, 21.337], [-3.256, 0.382, 21.308], [-7.75, 5.454, 21.327], [-1.75, 5.455, 21.332], [-4.756, 5.454, 21.308], [-6.248, 2.29, 21.267], [-0.255, 2.293, 21.272], [-3.254, 2.293, 21.251], [-6.248, 4.201, 21.278], [-0.252, 4.202, 21.3], [-3.256, 4.206, 21.276], [-7.74, 2.307, 22.545], [-1.771, 2.298, 22.533], [-4.745, 2.31, 22.54]]}}, {"contact_face": "(100)", "contact_strains_percent": [2.4, -0.1], "area_angstrom2": 85.4, "formula": "Cd39O75Ru30Se18Te19", "electron_barrier_eV": 0.14, "hole_barrier_eV": 0.96, "interface_energy_J_per_m2": 0.33, "k_mesh": [4, 2, 1], "largest_force_eV_per_angstrom": 0.106, "relaxation_settled": true, "thickest_mixed_layer_angstrom": 2.0, "contact_atoms": 105, "contact_atoms_over_3.6_angstrom_from_the_semiconductors": 58, "structure_from_the_learned_potential": {"lattice_angstrom": [[4.501, 6.324, 0.0], [-9.002, 6.324, 0.0], [-1.45, -0.743, 40.09]], "species": ["O", "O", "O", "O", "O", "O", "O", "O", "O", "O", "O", "O", "Ru", "Ru", "Ru", "Ru", "Ru", "Ru", "O", "O", "O", "O", "O", "O", "O", "O", "O", "O", "O", "O", "Te", "Cd", "Cd", "Cd", "Cd", "Cd", "Se", "O", "Se", "Se", "Cd", "Te", "Te", "Cd", "Te", "Cd", "Cd", "Se", "Cd", "Se", "Cd", "Se", "Cd", "Cd", "Te", "Cd", "Te", "Cd", "Te", "Se", "Cd", "Se", "Cd", "Se", "Cd", "Cd", "Te", "Cd", "Te", "Cd", "Te", "Se", "Cd", "Se", "Cd", "Se", "Cd", "Cd", "Te", "Cd", "Te", "Cd", "Te", "Se", "Cd", "Se", "Cd", "Se", "Cd", "Cd", "Te", "Te", "Cd", "Cd", "Te", "Cd", "Cd", "Se", "Se", "Se", "O", "O", "Cd", "Te", "Cd", "Cd", "Te", "Cd", "Te", "O", "O", "O", "O", "O", "O", "O", "O", "O", "O", "O", "O", "Ru", "Ru", "Ru", "Ru", "Ru", "Ru", "O", "O", "O", "O", "O", "O", "O", "O", "O", "O", "O", "O", "Ru", "Ru", "Ru", "Ru", "Ru", "Ru", "O", "O", "O", "O", "O", "O", "O", "O", "O", "O", "O", "O", "Ru", "Ru", "Ru", "Ru", "Ru", "Ru", "O", "O", "O", "O", "O", "O", "O", "O", "O", "O", "O", "O", "Ru", "Ru", "Ru", "Ru", "Ru", "Ru"], "cartesian_positions_angstrom": [[1.389, 3.875, -16.682], [-1.608, 2.873, -16.674], [-4.588, 11.237, -16.665], [-3.122, 7.062, -16.65], [-6.129, 6.005, -16.638], [-0.112, 8.121, -16.664], [2.163, 6.529, -16.144], [-3.879, 4.409, -16.053], [-2.351, 9.66, -16.051], [-0.872, 5.523, -16.078], [0.644, 1.259, -16.068], [-5.393, 8.647, -16.041], [3.957, 6.142, -15.312], [0.99, 5.127, -15.307], [-0.638, 9.318, -15.251], [-1.983, 4.164, -15.233], [-6.593, 7.25, -15.198], [-3.585, 8.301, -15.185], [-3.144, 2.569, -14.58], [-4.767, 6.864, -14.562], [-0.221, 3.912, -14.537], [2.736, 4.844, -14.5], [-1.792, 7.867, -14.466], [-7.822, 5.904, -14.445], [-3.95, 9.308, -13.7], [0.705, 6.44, -13.688], [-5.39, 3.831, -13.645], [-0.964, 1.056, -13.667], [-2.495, 4.947, -13.613], [-6.924, 8.168, -13.506], [1.819, 7.83, -13.099], [-4.435, 5.648, -12.898], [-5.906, 9.88, -12.787], [-1.314, 6.507, -12.67], [-8.1, 6.852, -12.347], [-2.45, 9.778, -12.152], [-0.045, 4.631, -11.134], [-2.25, 7.845, -11.119], [-4.455, 11.184, -10.987], [-4.784, 4.574, -10.605], [-2.34, 3.759, -10.509], [-6.804, 8.165, -9.352], [-2.205, 7.67, -9.132], [0.082, 5.976, -8.917], [2.232, 7.781, -8.893], [-4.728, 6.446, -8.748], [-8.828, 6.361, -8.691], [-4.527, 4.746, -6.69], [-2.23, 9.575, -6.859], [-4.496, 10.982, -6.682], [2.228, 3.145, -6.867], [-0.017, 4.645, -6.643], [-2.298, 3.244, -6.737], [-4.501, 6.213, -4.5], [-2.25, 7.905, -4.5], [-4.501, 12.537, -4.5], [-6.751, 7.905, -4.5], [0.0, 6.213, -4.5], [2.25, 7.905, -4.5], [-4.501, 4.744, -2.25], [-2.25, 9.598, -2.25], [-4.501, 11.068, -2.25], [2.25, 3.273, -2.25], [0.0, 4.744, -2.25], [-2.25, 3.273, -2.25], [-4.501, 6.213, 0.0], [-2.25, 7.905, 0.0], [-4.501, 12.537, 0.0], [-6.751, 7.905, 0.0], [0.0, 6.213, 0.0], [2.25, 7.905, 0.0], [-4.501, 4.744, 2.25], [-2.25, 9.598, 2.25], [-4.501, 11.068, 2.25], [2.25, 3.273, 2.25], [0.0, 4.744, 2.25], [-2.25, 3.273, 2.25], [-4.501, 6.213, 4.5], [-2.25, 7.905, 4.5], [-4.501, 12.537, 4.5], [-6.751, 7.905, 4.5], [0.0, 6.213, 4.5], [2.25, 7.905, 4.5], [-4.517, 4.701, 6.762], [-2.249, 9.58, 6.726], [-4.476, 11.111, 6.744], [2.264, 3.346, 6.669], [0.002, 4.76, 6.786], [-2.258, 3.18, 6.855], [-0.146, 0.292, 8.676], [-2.272, 7.663, 8.83], [-6.647, 7.928, 8.89], [0.218, 6.272, 9.025], [-4.541, 6.034, 9.109], [-2.285, 1.873, 9.339], [-2.532, 9.757, 10.507], [-6.298, 10.003, 10.648], [-4.269, 11.58, 11.032], [-4.647, 4.339, 11.24], [0.296, 4.831, 11.36], [-2.25, 6.556, 12.154], [-5.521, 8.853, 12.564], [-2.289, 4.463, 12.559], [-3.112, 7.855, 13.246], [0.012, 6.622, 13.289], [-5.616, 5.099, 13.527], [-7.157, 8.923, 13.54], [-4.47, 10.727, 13.642], [-1.35, 1.661, 13.672], [-4.322, 6.73, 14.222], [1.394, 8.411, 14.202], [-7.512, 5.783, 14.227], [2.453, 4.279, 14.237], [-1.589, 7.666, 14.384], [-0.305, 3.056, 14.45], [-2.35, 4.715, 14.818], [-3.695, 9.055, 15.032], [3.578, 6.733, 15.03], [-5.189, 3.725, 15.168], [0.503, 5.693, 15.207], [-6.762, 8.058, 15.19], [-3.433, 3.46, 15.926], [-7.979, 6.53, 15.949], [-0.737, 4.409, 15.961], [-4.906, 7.696, 15.98], [2.27, 5.405, 15.986], [-1.914, 8.772, 16.03], [-4.728, 11.48, 16.694], [-6.191, 6.271, 16.732], [-3.168, 7.376, 16.8], [-1.745, 2.96, 16.834], [-0.154, 8.404, 16.81], [1.131, 4.086, 16.814], [-3.922, 4.714, 17.3], [-1.037, 5.727, 17.327], [0.534, 1.414, 17.359], [2.015, 6.688, 17.36], [-5.463, 8.885, 17.348], [-2.462, 9.976, 17.367], [-1.26, 1.716, 18.207], [-5.752, 4.991, 18.158], [0.242, 7.055, 18.174], [1.71, 2.817, 18.176], [-4.278, 10.252, 18.163], [-2.762, 6.042, 18.186], [-3.038, 11.585, 19.01], [1.452, 8.362, 19.046], [2.929, 4.184, 19.003], [-4.552, 6.324, 19.013], [-1.542, 7.372, 19.02], [-0.065, 3.083, 19.038], [3.708, 6.782, 19.575], [-0.796, 10.009, 19.533], [0.684, 5.744, 19.547], [-6.799, 7.87, 19.56], [-3.813, 8.959, 19.553], [-2.31, 4.72, 19.549], [-8.001, 6.518, 20.406], [-3.523, 3.377, 20.387], [2.477, 5.456, 20.399], [-5.016, 7.598, 20.396], [-2.018, 8.668, 20.381], [-0.524, 4.415, 20.394], [-4.726, 11.498, 21.235], [-0.239, 8.373, 21.228], [1.27, 4.116, 21.234], [-6.217, 6.243, 21.25], [-3.225, 7.316, 21.221], [-1.736, 3.08, 21.229], [0.528, 1.479, 21.774], [-3.989, 4.665, 21.768], [2.023, 6.768, 21.763], [-5.469, 8.863, 21.784], [-2.472, 9.938, 21.778], [-0.983, 5.724, 21.759], [-1.271, 1.783, 22.603], [-5.77, 4.944, 22.642], [0.233, 7.081, 22.596], [1.74, 2.817, 22.612], [-4.253, 10.219, 22.61], [-2.785, 6.023, 22.592]]}, "structure_relaxed_in_r2scan": {"lattice_angstrom": [[4.501, 6.324, 0.0], [-9.002, 6.324, 0.0], [-1.459, -0.719, 40.078]], "species": ["O", "O", "O", "O", "O", "O", "O", "O", "O", "O", "O", "O", "Ru", "Ru", "Ru", "Ru", "Ru", "Ru", "O", "O", "O", "O", "O", "O", "O", "O", "O", "O", "O", "O", "Te", "Cd", "Cd", "Cd", "Cd", "Cd", "Se", "O", "Se", "Se", "Cd", "Te", "Te", "Cd", "Te", "Cd", "Cd", "Se", "Cd", "Se", "Cd", "Se", "Cd", "Cd", "Te", "Cd", "Te", "Cd", "Te", "Se", "Cd", "Se", "Cd", "Se", "Cd", "Cd", "Te", "Cd", "Te", "Cd", "Te", "Se", "Cd", "Se", "Cd", "Se", "Cd", "Cd", "Te", "Cd", "Te", "Cd", "Te", "Se", "Cd", "Se", "Cd", "Se", "Cd", "Cd", "Te", "Te", "Cd", "Cd", "Te", "Cd", "Cd", "Se", "Se", "Se", "O", "O", "Cd", "Te", "Cd", "Cd", "Te", "Cd", "Te", "O", "O", "O", "O", "O", "O", "O", "O", "O", "O", "O", "O", "Ru", "Ru", "Ru", "Ru", "Ru", "Ru", "O", "O", "O", "O", "O", "O", "O", "O", "O", "O", "O", "O", "Ru", "Ru", "Ru", "Ru", "Ru", "Ru", "O", "O", "O", "O", "O", "O", "O", "O", "O", "O", "O", "O", "Ru", "Ru", "Ru", "Ru", "Ru", "Ru", "O", "O", "O", "O", "O", "O", "O", "O", "O", "O", "O", "O", "Ru", "Ru", "Ru", "Ru", "Ru", "Ru"], "cartesian_positions_angstrom": [[1.404, 3.844, -16.667], [-1.597, 2.871, -16.651], [-4.593, 11.208, -16.663], [-3.108, 7.062, -16.616], [-6.114, 5.987, -16.63], [-0.108, 8.119, -16.641], [2.156, 6.544, -16.151], [-3.876, 4.395, -16.062], [-2.356, 9.639, -16.077], [-0.836, 5.491, -16.076], [0.648, 1.23, -16.076], [-5.398, 8.627, -16.045], [3.935, 6.109, -15.339], [1.027, 5.109, -15.311], [-0.634, 9.323, -15.257], [-1.952, 4.158, -15.24], [-6.611, 7.234, -15.233], [-3.605, 8.292, -15.202], [-3.163, 2.617, -14.525], [-4.782, 6.919, -14.498], [-0.206, 3.904, -14.525], [2.737, 4.821, -14.434], [-1.812, 7.923, -14.394], [-7.844, 5.912, -14.462], [-3.945, 9.384, -13.778], [0.712, 6.443, -13.704], [-5.462, 3.951, -13.723], [-0.983, 1.051, -13.68], [-2.499, 5.06, -13.709], [-6.94, 8.135, -13.498], [1.814, 7.819, -13.105], [-4.424, 5.669, -12.874], [-5.897, 9.815, -12.763], [-1.292, 6.529, -12.685], [-8.145, 6.816, -12.373], [-2.45, 9.764, -12.201], [-0.05, 4.646, -11.148], [-2.244, 7.865, -11.083], [-4.444, 11.147, -10.968], [-4.782, 4.537, -10.608], [-2.327, 3.765, -10.479], [-6.807, 8.163, -9.334], [-2.226, 7.686, -9.12], [0.062, 5.983, -8.917], [2.245, 7.764, -8.9], [-4.741, 6.422, -8.755], [-8.819, 6.334, -8.711], [-4.506, 4.741, -6.679], [-2.227, 9.616, -6.821], [-4.499, 10.992, -6.676], [2.234, 3.162, -6.861], [-0.012, 4.647, -6.639], [-2.281, 3.236, -6.747], [-4.501, 6.213, -4.5], [-2.25, 7.905, -4.5], [-4.501, 12.537, -4.5], [-6.751, 7.905, -4.5], [0.0, 6.213, -4.5], [2.25, 7.905, -4.5], [-4.501, 4.744, -2.25], [-2.25, 9.598, -2.25], [-4.501, 11.068, -2.25], [2.25, 3.273, -2.25], [0.0, 4.744, -2.25], [-2.25, 3.273, -2.25], [-4.501, 6.213, 0.0], [-2.25, 7.905, 0.0], [-4.501, 12.537, 0.0], [-6.751, 7.905, 0.0], [0.0, 6.213, 0.0], [2.25, 7.905, 0.0], [-4.501, 4.744, 2.25], [-2.25, 9.598, 2.25], [-4.501, 11.068, 2.25], [2.25, 3.273, 2.25], [0.0, 4.744, 2.25], [-2.25, 3.273, 2.25], [-4.501, 6.213, 4.5], [-2.25, 7.905, 4.5], [-4.501, 12.537, 4.5], [-6.751, 7.905, 4.5], [0.0, 6.213, 4.5], [2.25, 7.905, 4.5], [-4.52, 4.703, 6.757], [-2.252, 9.585, 6.729], [-4.473, 11.108, 6.731], [2.266, 3.35, 6.667], [0.008, 4.758, 6.776], [-2.256, 3.198, 6.85], [-0.123, 0.28, 8.663], [-2.281, 7.63, 8.794], [-6.638, 7.923, 8.882], [0.217, 6.273, 9.014], [-4.554, 5.995, 9.134], [-2.265, 1.865, 9.316], [-2.521, 9.643, 10.574], [-6.354, 9.989, 10.666], [-4.263, 11.496, 10.966], [-4.654, 4.296, 11.239], [0.293, 4.874, 11.352], [-2.346, 6.517, 12.142], [-5.524, 8.838, 12.572], [-2.324, 4.45, 12.673], [-3.126, 7.818, 13.268], [0.041, 6.636, 13.314], [-5.623, 5.094, 13.539], [-7.133, 8.941, 13.572], [-4.451, 10.712, 13.617], [-1.327, 1.687, 13.695], [-4.332, 6.698, 14.241], [1.419, 8.427, 14.219], [-7.52, 5.749, 14.251], [2.491, 4.268, 14.262], [-1.587, 7.63, 14.378], [-0.294, 3.071, 14.48], [-2.351, 4.735, 14.901], [-3.688, 9.042, 15.02], [3.582, 6.771, 15.059], [-5.203, 3.68, 15.159], [0.539, 5.685, 15.202], [-6.756, 8.04, 15.186], [-3.452, 3.45, 15.956], [-7.984, 6.538, 15.966], [-0.7, 4.422, 16.002], [-4.911, 7.692, 15.996], [2.3, 5.425, 15.999], [-1.926, 8.756, 16.028], [-4.725, 11.48, 16.708], [-6.187, 6.271, 16.745], [-3.16, 7.37, 16.802], [-1.751, 2.977, 16.838], [-0.178, 8.399, 16.821], [1.165, 4.1, 16.835], [-3.951, 4.711, 17.305], [-1.008, 5.741, 17.338], [0.53, 1.436, 17.352], [2.015, 6.707, 17.355], [-5.475, 8.888, 17.342], [-2.462, 9.977, 17.349], [-1.261, 1.727, 18.202], [-5.759, 4.991, 18.149], [0.24, 7.058, 18.176], [1.715, 2.822, 18.179], [-4.275, 10.254, 18.155], [-2.759, 6.036, 18.174], [-3.046, 11.597, 19.006], [1.448, 8.378, 19.057], [2.939, 4.197, 19.013], [-4.548, 6.328, 19.009], [-1.554, 7.369, 19.029], [-0.071, 3.102, 19.049], [3.707, 6.793, 19.559], [-0.801, 10.013, 19.514], [0.683, 5.754, 19.539], [-6.796, 7.872, 19.546], [-3.813, 8.958, 19.534], [-2.31, 4.724, 19.53], [-8.006, 6.522, 20.407], [-3.526, 3.393, 20.382], [2.48, 5.468, 20.402], [-5.012, 7.596, 20.388], [-2.022, 8.674, 20.377], [-0.526, 4.432, 20.399], [-4.726, 11.507, 21.254], [-0.242, 8.385, 21.229], [1.268, 4.13, 21.24], [-6.213, 6.244, 21.253], [-3.229, 7.322, 21.228], [-1.733, 3.098, 21.241], [0.525, 1.488, 21.757], [-3.984, 4.67, 21.754], [2.017, 6.79, 21.74], [-5.472, 8.866, 21.759], [-2.476, 9.942, 21.764], [-0.982, 5.742, 21.745], [-1.278, 1.795, 22.6], [-5.764, 4.948, 22.64], [0.225, 7.104, 22.587], [1.736, 2.824, 22.595], [-4.253, 10.218, 22.609], [-2.785, 6.035, 22.598]]}}], "notes_on_the_results": {"notes": ["at electron barriers under 0.14 eV the Fermi level is inside r²SCAN's own conduction band, whose electrons may hold the barrier up", "in 2 of its 3 cells the two crystals have mixed, so the interface isn't abrupt: the barrier there is that of the mixed layer found, and not of the contact's own crystal and face, and the interface energy includes the heat of that reaction, as far as this thin cell and short search let it go", "the search could add or remove atoms at the chemical potentials given, as if from a reservoir, and the interface energy includes what that gained; had the two crystals been their only source, with pure elements left over or the alloy's proportions shifted, the same cells would give 1.45 J/m², or less if those elements reacted in turn"]}, "run_times": ["structure search with the learned potential PET-MAD, 4 runs (117 to 181 atoms): 875 to 1,890 s each on 16 vCPUs (AMD EPYC).", "r²SCAN relaxation in our DFT code, 3 runs (130 to 181 atoms): 226 to 558 s each on 16 vCPUs (AMD EPYC).", "r²SCAN single point in our DFT code (135 atoms): 882 s on 16 vCPUs (AMD EPYC).", "r²SCAN single point in our DFT code, 2 runs (130 to 181 atoms): 301 to 486 s each on 16 vCPUs (AMD EPYC, Intel Xeon)."]}